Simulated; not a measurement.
{"material": "amorphous Si₈₁N₁₉ at 2.513 g/cm³", "nominal_atomic_percent": {"N": 19.0, "Si": 81.0}, "how_its_cells_were_made": "Learned potentials (NEPs) cooled 6 melts of about 100 atoms (starting temperature 2600 to 3100 K) at 5.2 to 86 K/ps, at the stated density. Of several coolings of each, the amorphous one of lowest energy was annealed by the learned potential PET-MAD. The amorphous ones were 6 from NEP89. VASP, in r²SCAN+rVV10 without spin, then relaxed each glass's atoms at 0 K. Springs hindered gas molecules from forming while it was hot. The density is an input. So fast a quench leaves far more dangling bonds than a real film has, and the composition may really crystallise or unmix.", "cell": "Number 6 of 6. One cell's values scatter about the glass's.", "atoms_in_the_cell": {"N": 18, "Si": 79}, "structure": {"method": "A learned potential's quench, last relaxed in r²SCAN+rVV10 by our DFT code.", "cubic_cell_side_angstrom": 11.775, "positions_angstrom": {"N": [[1.86, 8.03, 6.87], [3.25, 11.74, 2.9], [1.7, 7.45, 4.12], [2.64, 9.11, 2.24], [4.05, 8.03, 8.68], [4.08, 2.74, 3.66], [5.36, 1.89, 6.03], [5.9, 10.86, 10.75], [2.95, 9.83, 5.04], [5.55, 0.53, 1.28], [5.14, 9.6, 3.35], [3.35, 10.94, 0.28], [3.25, 2.02, 1.17], [6.64, 1.67, 10.62], [10.78, 8.29, 7.31], [0.18, 9.71, 5.29], [6.05, 7.0, 2.09], [2.34, 8.4, 11.3]], "Si": [[10.7, 5.48, 3.81], [10.47, 10.89, 2.17], [1.58, 2.21, 0.7], [11.7, 1.08, 1.96], [8.37, 4.34, 9.44], [10.61, 4.47, 0.43], [6.72, 10.45, 9.28], [8.16, 1.95, 9.8], [10.73, 5.18, 6.11], [7.94, 8.92, 0.39], [9.63, 7.13, 6.73], [0.16, 7.37, 3.29], [1.65, 8.74, 5.31], [6.37, 2.07, 7.43], [4.07, 3.32, 2.0], [7.8, 0.41, 8.03], [10.9, 9.34, 3.94], [5.22, 7.14, 5.64], [7.03, 6.08, 10.31], [9.22, 7.78, 1.95], [6.89, 5.45, 2.31], [0.94, 4.27, 1.51], [9.08, 3.59, 5.67], [6.17, 3.72, 0.99], [0.53, 1.7, 4.07], [9.99, 2.27, 0.98], [10.05, 1.09, 10.7], [4.85, 9.5, 8.08], [0.61, 6.08, 9.36], [6.56, 0.33, 11.68], [5.33, 2.25, 9.53], [5.36, 4.93, 6.33], [5.36, 3.15, 4.82], [9.26, 11.41, 6.37], [2.89, 7.47, 2.83], [7.74, 9.92, 5.36], [2.37, 4.51, 9.51], [8.64, 9.18, 9.94], [10.43, 1.55, 5.59], [0.53, 10.39, 8.69], [1.19, 4.16, 6.18], [4.63, 0.44, 5.52], [5.44, 4.37, 10.61], [1.75, 2.35, 10.22], [1.29, 7.01, 11.4], [3.88, 8.1, 10.44], [11.43, 2.43, 9.32], [7.44, 4.11, 7.28], [10.65, 4.6, 9.82], [3.05, 1.28, 4.07], [3.18, 4.91, 7.38], [3.85, 0.41, 1.36], [6.07, 7.59, 0.34], [3.39, 0.87, 9.43], [5.14, 7.83, 3.37], [0.39, 2.02, 7.13], [10.58, 10.59, 10.26], [11.05, 9.95, 6.78], [6.59, 8.55, 6.87], [4.18, 10.61, 10.55], [8.33, 11.07, 1.16], [3.37, 7.23, 7.26], [6.04, 10.86, 4.18], [7.94, 7.44, 8.47], [9.19, 5.5, 1.97], [1.93, 0.21, 7.71], [6.82, 0.43, 2.49], [0.69, 3.98, 3.84], [3.66, 5.77, 10.95], [2.2, 9.71, 0.67], [7.89, 2.48, 2.07], [0.58, 8.09, 8.06], [3.46, 10.11, 3.39], [11.69, 10.0, 0.46], [8.97, 8.19, 4.43], [11.45, 7.79, 1.11], [2.87, 5.5, 1.4], [3.43, 10.64, 6.56], [7.45, 3.8, 3.93]]}}, "density": {"method": "It's an input.", "g_per_cm3": 2.51}, "pressure": {"method": "The static pressure at that density, in r²SCAN+rVV10 by our DFT code.", "known_error": "It was within 1.5 GPa of VASP's in 19 films. It depends on the quench, and isn't a prediction of a deposited film's stress.", "gpa": 1.7}, "thermal_conductivity": {"method": "Calculated by the harmonic theory of Allen and Feldman, in r²SCAN+rVV10 without spin, by our plane-wave PAW DFT code. That relaxed the cell's atoms again at its volume, to 0.003 eV/Å, and found its force constants by perturbation theory, at 500 eV and the k-point (¼, ¼, ¼). They were interpolated to 4×4×4 wavevectors, with the long-ranged forces of the Born charges. A mode's diffusivity sums its couplings to the others by the heat flux, and we gave that sum's delta function a Gaussian's standard deviation of 1.3 meV, which is four spacings of the lower half of the modes. The modes have Bose–Einstein statistics, and the structure is frozen at every temperature. Anharmonicity, the long free paths of sound waves, any electrons' heat and a film's interfaces are left out.", "known_error": "It failed its check, and can read far too low. For 17 films of silicon nitride, silicon and carbon at room temperature, it gave a median 0.7 of the measured value, and 0.4 to 1.0 for eight in ten. It told them apart no better than one constant does. Hydrogenated silicon came out at a third of the measured value, and a bulk diamond-like carbon at under a tenth. Three carbon films read 0.8 to 1.5 at room temperature, and 0.4 to 0.9 at 100 K.", "cautions": ["Some of these results are doubtful; see the notes after them."], "at_300_k_w_per_m_k": 0.791, "along_x_y_and_z_at_300_k_w_per_m_k": [0.804, 0.76, 0.808], "by_temperature_w_per_m_k": {"100 K": 0.444, "150 K": 0.602, "200 K": 0.696, "250 K": 0.754, "300 K": 0.791, "400 K": 0.833, "500 K": 0.854, "600 K": 0.867}, "notes_on_the_results": {"cautions": ["In this cell, halving or doubling the Gaussian changes the value at 100 K by 17%."]}}, "dielectric_response": {"method": "Perturbation theory in r²SCAN+rVV10 by our DFT code, on a shifted 2×2×2 mesh, with the ions' part from the harmonic modes at Γ. One soft mode can dominate that part in a cell.", "known_error": "These weren't checked against measurements, and defect levels in a quenched cell's gap can inflate them. In 16 cells the electronic constant was a median 7% above that of a method in VASP, and the static one 11%.", "electronic_dielectric_constant": 15.8, "static_dielectric_constant": 18.2, "mean_born_charges_e": {"N": -3.35, "Si": 0.76}}, "run_times": ["r²SCAN+rVV10 relaxation, perturbation theory with a field and Allen–Feldman sums in our DFT code (97 atoms): 699 s on 16 vCPUs (AMD EPYC)."]}